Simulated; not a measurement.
{"what": "the F 1s, Hf 4f and O 1s XPS lines at a defect", "defect": "a vacancy of O", "passivant": "F", "place": "1.2 Å into the amorphous HfO₂ from interface 1, amorphous HfO₂ under amorphous SiO₂", "stack": "amorphous HfO₂ on amorphous SiO₂", "series": ["XPS lines: the passivants of one O vacancy (at O222, a vacancy of O) in a stack of amorphous HfO₂ on amorphous SiO₂, by the passivant"], "model": "The clean cell has 225 atoms and is 11.0 × 11.0 Å in the plane. It repeats 12 Å of amorphous HfO₂ and 12 Å of amorphous SiO₂, with no vacuum. The periodic stack has 12 Å of amorphous HfO₂ and 12 Å of amorphous SiO₂, with two abrupt interfaces and no hydrogen. Both glasses were melted and quenched together, with walls to keep their cations from mixing, on the learned potential NEP89, and then annealed on the learned potential PET-MAD, while a restraint kept the layers from polarising along the normal. This one was chosen from 12 that r²SCAN relaxed, by their energies, gaps, built-in fields and odd coordinations. r²SCAN aged it by keeping whichever of 441 local disturbances lowered it, and relaxed its atoms and its period at a fixed area. It is one model of many possible local structures.", "method": "XPS binding energies by ΔSCF in VASP 6.6.1, with plane waves to 420 eV and PAW potentials, in the screened hybrid HSE06, the meta-GGA r²SCAN and the GGA PBEsol, each self-consistent. A binding energy is the total energy with one core electron taken from one atom, less the ground state's, with the atoms held. The valence electrons relax about the hole. The hole is spherical and has no spin, and the other core electrons are frozen, so there are no multiplets, spin–orbit splittings, satellites or widths. The structures were relaxed beforehand in our DFT code's HSE06. The runs have the one k-point (¼, ¼, ¼). The electron leaves the cell, and the hole's periodic images are removed by this study's own solution of Komsa and Pasquarello's model, with the layers' calculated optical permittivities. That leaves a lone hole at its nearest interface, with the thick layer on each side going on for ever, and with any layer of under 8.5 Å between them as it is. No layer has free carriers. The defect has the lowest form that a search found near its site, from starts that were built by rule or proposed by learned potentials. It's named as it was built, and its bonds show what it became. Only a few of the added and near atoms have a hole. Most near ones were picked for a bond to an added atom or for the largest change of their potential in our DFT code, so they aren't typical. Each charge has the spin that a search for lower electronic states found in our DFT code, and keeps it with the hole. Of the charges that stayed at the defect, those given are up to three that HSE06 has lowest as the Fermi level crosses the gap of amorphous HfO₂, with the one at its top, and the neutral one of a bare O vacancy. None under −4 was tried, and those over +4 only for some impurities and added protons. The defect's own images are removed by that model too, with static permittivities, and its cell is lined up with the clean stack at the far atoms. The PAW files are F, Hf_sv_GW, O and Si_GW. VASP's warning from BRMIX comes once, as a charged cell's run starts from neutral atoms' densities, and is harmless there. Where mixing didn't settle, a run went on by direct minimisation, and any error from FEXCP is that first try's.", "known_errors": "Against measurements, this study's HSE06 values (r²SCAN's at metals) were off on average by 0.32 eV (28.4%) in 55 shifts of atoms at interfaces or defects (with the right sign in 50 of the 51 of 0.3 eV or more), 0.33 eV (12.1%) in 16 shifts between layers (with the right sign in 16 of the 16 of 0.3 eV or more) and 0.42 eV (42% of a typical shift of 1 eV) in 38 lines counted from another element's or from a metal's Fermi level. Our marks are 25% with nine right signs in ten for each of the first two groups, and 0.5 eV for the third. By those, the first misses. Without GeO₂'s values, whose miss led us to change Ge's PAW file, the first group was 0.29 eV (26.6%) off, and the first misses. 49 more measured values have no calculated one. A measured peak's assignment to a bonding is itself often inferred, and some were measured on another shell, as Ga's and Ge's 3d. Of the shifts in the first two groups, O's 12 were 0.50 eV (32.1%) off. As a test of the frozen core, HSE06's shifts between gas molecules were set against all-electron ΔSCF in PySCF: F 1s was, on average over 9 shifts, 0.05 eV (3%) off, mostly too large; Hf 4f was, on average over 3 shifts, 0.29 eV (21%) too large; O 1s was, on average over 15 shifts, 0.02 eV (1%) off. In r²SCAN, a cell of twice the area moved six shifts in three clean stacks by up to 0.04 eV (4% of a shift of 1 eV), and a 4 × 4 mesh of k-points by up to 0.01. A shift between two layers includes this model's interface dipole. Its error can only be judged from the band offsets, which have the functional's own error too. In our DFT code's HSE06 its barrier for holes from amorphous HfO₂ into amorphous SiO₂, as a mean over its interfaces, is 0.37 eV (36%) under the median of 2 laboratories' measurements. Over this study's defects the size checks average 0.02, 0.03 and 0.07 eV at charges 0, ±1 and ±2 (about 9, 3 and 6% of the initial-state changes), though far-reaching forms have none. At ±3 and ±4, where few have one, the correction for the defect's images averages 0.4 eV (25%). No higher charge has one, so those are the least sure. ", "notes": ["With the defect in charge +1, 17 bonds beyond the defect's own atoms have formed or broken, so the changes include a rearrangement of the stack."], "conventions": "A shift is positive where the binding energy is higher, and counts from a layer's mean line in the clean stack: Hf 4f and O 1s from that of the amorphous HfO₂. A mean line is that of the layer's regular inner atoms, with their mean initial state and the mean screening of up to three of them. A shift's initial-state part is that of the core's Kohn–Sham level in the ground state, and its final-state part is the rest, which comes from how the hole is screened. Each binding energy is calculated as a difference from the same line in a gas, and put on an absolute scale by the measured F 1s at 694.23 eV in HF (as given in Huang, J. Chem. Theory Comput., 20, 7990, 2024) and O 1s at 539.9 eV in H₂O (as given in Huang, J. Chem. Theory Comput., 20, 7990, 2024). A shift uses no measured value. The valence edge of amorphous HfO₂ is its bulk's, at the layer's middle in the clean stack, in each functional's own bands, and a crystal's includes spin–orbit coupling. Its distance from this cell's last filled level is our DFT code's, with r²SCAN's for PBEsol. A measurement from the Fermi level is higher by that level's height over the edge. An IAO charge is an atom's charge in our DFT code's intrinsic atomic orbitals, in HSE06, without the hole. Atoms keep their numbers in the clean stack. A depth counts from the plane that divides two layers, which an interface's own atoms can lie on either side of. Interface 1 is amorphous HfO₂ under amorphous SiO₂. Interface 2 is amorphous HfO₂ over amorphous SiO₂. Added atoms follow the last. A change is an atom's binding energy with the defect, less its own in the clean stack. Places in Å count from the defect's centre, with z across the layers.", "mean_lines_of_the_clean_stack": [{"line": "Hf 4f", "layer": "amorphous HfO₂", "inner_atoms": 22, "of_which_a_hole_counts_in_the_mean": 3, "shift_eV": "the zero", "Hf 4f binding energy from the valence edge of amorphous HfO₂, less that of gaseous HfF₄ from the vacuum, eV": {"HSE06": -11.5, "r²SCAN": -10.71, "PBEsol": -10.43}, "standard_deviation_of_their_initial_state_shifts_in_PBEsol_eV": 0.26, "slope_of_the_layer's_initial_state_shifts_along_z_in_PBEsol_eV_per_nm": -0.24, "part of the line that is screening by the other layers, in the continuum model, eV": 0.05}, {"line": "O 1s", "layer": "amorphous HfO₂", "inner_atoms": 38, "of_which_a_hole_counts_in_the_mean": 3, "shift_eV": "the zero", "O 1s binding energy from the valence edge of amorphous HfO₂, eV": {"HSE06": 527.54, "r²SCAN": 528.27, "PBEsol": 528.68}, "standard_deviation_of_their_initial_state_shifts_in_PBEsol_eV": 0.28, "slope_of_the_layer's_initial_state_shifts_along_z_in_PBEsol_eV_per_nm": -0.24, "part of the line that is screening by the other layers, in the continuum model, eV": 0.06}, {"line": "O 1s", "layer": "amorphous SiO₂", "inner_atoms": 34, "of_which_a_hole_counts_in_the_mean": 3, "shift_eV": {"HSE06": 1.75, "r²SCAN": 1.81, "PBEsol": 1.71}, "O 1s binding energy from the valence edge of amorphous HfO₂, eV": {"HSE06": 529.28, "r²SCAN": 530.08, "PBEsol": 530.39}, "standard_deviation_of_their_initial_state_shifts_in_PBEsol_eV": 0.18, "slope_of_the_layer's_initial_state_shifts_along_z_in_PBEsol_eV_per_nm": -0.17, "part of the line that is screening by the other layers, in the continuum model, eV": -0.1}], "the_same_atoms_in_the_clean_stack": [{"atom": "Hf24", "place": "0.8 Å into the amorphous HfO₂ from interface 1", "bonds_angstrom": {"O72": 1.958, "O222": 2.018, "O162": 2.071, "O191": 2.108, "O80": 2.11, "O195": 2.292}, "iao_charge": 1.61, "Hf 4f shift, eV": {"HSE06": -0.02, "r²SCAN": -0.01, "PBEsol": -0.01}, "parts_of_PBEsol's_shift_eV": {"initial_state": -0.21, "final_state": 0.2}}, {"atom": "O162", "place": "0.1 Å into the amorphous SiO₂ from interface 1", "bonds_angstrom": {"Si154": 1.653, "Hf24": 2.071, "Hf36": 2.265}, "bond_angles_degrees": [88, 132, 139], "iao_charge": -0.85, "O 1s shift, eV": {"HSE06": 0.94, "r²SCAN": 0.96, "PBEsol": 0.89}, "parts_of_PBEsol's_shift_eV": {"initial_state": 0.23, "final_state": 0.66}}], "with_the_defect": [{"charge": "+1", "net_spin_moment_mu_B": 0, "Fermi levels at which our DFT code's HSE06 has it lowest of the charges that stayed at the defect, in eV over the valence edge of amorphous HfO₂ where that layer comes nearest, in a gap of 5.55 eV": [0.0, 5.55], "place": "1.2 Å into the amorphous HfO₂ from interface 1", "new_bonds_angstrom": {"Hf6–O79": 2.24, "Hf8–O71": 2.45, "Hf9–O100": 2.21, "Hf14–O50": 2.23, "Hf19–O76": 2.49, "Hf20–O80": 2.68, "Hf20–F226": 2.13, "Hf24–F226": 2.17, "Hf39–O105": 2.32, "Hf40–O209": 2.13}, "broken_bonds_angstrom": {"Hf1–O79": 2.94, "Hf5–O170": 2.88, "Hf7–O184": 2.87, "Hf9–O204": 3.23, "Hf11–O69": 3.46, "Hf17–O78": 3.22, "Hf20–O50": 3.45, "Hf28–O89": 3.19, "Hf35–O43": 3.16}, "atoms_with_a_hole": [{"atom": "F226", "which": "added", "place": "1.2 Å into the amorphous HfO₂ from interface 1", "bonds_angstrom": {"Hf20": 2.134, "Hf24": 2.167}, "bond_angles_degrees": [101], "iao_charge": -0.51, "F 1s binding energy from the valence edge of amorphous HfO₂, eV": {"HSE06": 683.09, "r²SCAN": 683.87, "PBEsol": 684.02}}, {"atom": "Hf24", "which": "bonded to the added F", "place": "0.7 Å into the amorphous HfO₂ from interface 1", "bonds_angstrom": {"O72": 1.949, "O191": 1.989, "O162": 2.031, "O80": 2.045, "F226": 2.167, "O195": 2.424}, "iao_charge": 1.66, "Hf 4f shift, eV": {"HSE06": 0.54, "r²SCAN": 0.53, "PBEsol": 0.49}, "parts_of_PBEsol's_shift_eV": {"initial_state": 0.21, "final_state": 0.28}, "change_eV": {"HSE06": 0.56, "r²SCAN": 0.54, "PBEsol": 0.49}, "parts_of_PBEsol's_change_eV": {"initial_state": 0.42, "final_state": 0.07}}, {"atom": "O162", "which": "2.9 Å from the defect's centre", "place": "0.2 Å into the amorphous SiO₂ from interface 1", "bonds_angstrom": {"Si154": 1.665, "Hf24": 2.031, "Hf36": 2.248}, "bond_angles_degrees": [89, 132, 137], "iao_charge": -0.83, "O 1s shift, eV": {"HSE06": 1.39, "r²SCAN": 1.4, "PBEsol": 1.29}, "parts_of_PBEsol's_shift_eV": {"initial_state": 0.61, "final_state": 0.68}, "change_eV": {"HSE06": 0.45, "r²SCAN": 0.43, "PBEsol": 0.4}, "parts_of_PBEsol's_change_eV": {"initial_state": 0.37, "final_state": 0.03}}], "near_atoms_angstrom": {"F226": [0.0, 0.0, 0.0], "Hf20": [0.97, -0.03, -1.9], "Hf24": [0.0, -2.11, 0.48], "O80": [-0.57, -2.19, -1.48], "O195": [1.87, -1.69, -0.99], "O114": [-2.73, -0.05, -0.56], "Hf40": [-2.19, 1.71, 0.64], "O50": [-1.14, 2.5, -0.86], "O162": [-1.8, -1.82, 1.39], "O91": [2.76, 0.6, -0.96], "O46": [-0.92, 2.1, 2.13], "O72": [1.28, -2.13, 1.94], "O109": [-0.8, 0.0, -3.1], "O69": [1.31, 1.89, -2.5], "Hf3": [-2.14, -1.57, -2.61], "O49": [0.68, 0.7, 3.62], "Hf10": [3.83, -1.08, -0.44]}, "PBEsol's initial-state changes of the near atoms' lines, with no hole, eV": {"Hf20 4f": 0.02, "Hf24 4f": 0.42, "O80 1s": 0.35, "O195 1s": 0.05, "O114 1s": -0.23, "Hf40 4f": -0.01, "O50 1s": -0.14, "O162 1s": 0.37, "O91 1s": -0.15, "O46 1s": 0.01, "O72 1s": 0.33, "O109 1s": 0.14, "O69 1s": -0.14, "Hf3 4f": -0.13, "O49 1s": 0.19, "Hf10 4f": -0.1}}], "agreement_of_the_functionals_on_the_changes": {"margin": 0.1, "all methods": {"on_each_atom's_sign": {"agree": 2, "disagree": 0}, "on_each_pair's_order": {"agree": 0, "disagree": 0, "too_close_to_tell": 1}}, "r²SCAN against HSE06": {"on_each_atom's_sign": {"agree": 2, "disagree": 0}, "on_each_pair's_order": {"agree": 1, "disagree": 0}, "mean_difference": -0.02, "mean_absolute_difference_as_percent_of_the_mean_size": 4.0, "mean_absolute_difference_in_changes_between_atoms_as_percent_of_their_mean_size": 0.0}, "PBEsol against HSE06": {"on_each_atom's_sign": {"agree": 2, "disagree": 0}, "on_each_pair's_order": {"agree": 0, "disagree": 0, "too_close_to_tell": 1}, "mean_difference": -0.06, "mean_absolute_difference_as_percent_of_the_mean_size": 11.9, "mean_absolute_difference_in_changes_between_atoms_as_percent_of_their_mean_size": 18.2}}, "median minutes for one hole on 32 CPUs, with each functional starting from the last one's orbitals": {"PBEsol": 5.2, "r²SCAN": 5.5, "HSE06": 35.6}, "run_times": ["single points of the ground state in VASP, in PBEsol, then r²SCAN, then HSE06, 2 runs (225 atoms): 2,423 to 4,072 s each on 32 vCPUs (AMD EPYC).", "single points with a core hole in VASP, in PBEsol, then r²SCAN, then HSE06, 14 runs (225 atoms): 1,559 to 5,924 s each on 32 vCPUs (AMD EPYC)."]}